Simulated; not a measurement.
{"formula": "NaBiMgSe3", "space_group": "P2_1/m", "property": "electric field gradients and quadrupole couplings", "method": {"name": "r²SCAN+rVV10", "program": "dft", "known_error": "In our tests on 74 crystals, 83 quadrupole couplings of various elements lay typically 10% from the measured ones, and within 25% four times in five, though small ones can be far off."}, "notes": ["The gradients are for atoms at rest. Vzz is the tensor's principal value of largest size. A coupling is the size of eQVzz/h, for the isotope's tabulated quadrupole moment Q (Stone, IAEA, INDC(NDS)-0833, 2021, and for Bi arXiv:2503.19488). A site's number counts its element's sites in the structure's order. The gradients are calculated with harder PAW data than usual, which can change the gradients at elements other than Bi by about a tenth.", "Spin–orbit coupling is left out, which can move the gradients at and beside Bi. In our tests it moved some heavy elements' by next to nothing, and Bi's in Bi₂Se₃ by over half.", "The remaining notes are on the crystal's structure and ground state.", "Without spin–orbit coupling, the gap in r²SCAN+rVV10 of a compound of Pb, Bi or Po can be far wider than the real one, as it is in PbTe and Bi₂Te₃.", "With spin–orbit coupling a gap in r²SCAN+rVV10 is usually too narrow, so it needn't be nearer the real one than the gap without."], "caution": "The crystal's structure or ground state is in some doubt; see the notes after the results.", "structure": {"cell": {"a": 7.086, "b": 4.064, "c": 10.07, "beta": 90.53}, "sites": [["Na", "2e", 0.0821, 0.25, 0.1829], ["Bi", "2e", 0.4093, 0.25, 0.8279], ["Mg", "2e", 0.7529, 0.25, 0.4939], ["Se", "2e", 0.0919, 0.25, 0.6444], ["Se", "2e", 0.421, 0.25, 0.351], ["Se", "2e", 0.7501, 0.25, 1.0029]], "relaxed_in": "r²SCAN+rVV10", "starting_structure": "a calculated one from the Alexandria database"}, "values": {"sites": {"Na": {"Vzz_1e21_V_per_m2": -0.169, "asymmetry": 0.58, "isotope": "23Na", "quadrupole_coupling_size_MHz": 0.426, "highest_NQR_line_MHz": 0.225}, "Bi": {"Vzz_1e21_V_per_m2": 2.53, "asymmetry": 0.57, "Vzz_axis": "at 46° to its shortest bond (to Se)", "isotope": "209Bi", "quadrupole_coupling_size_MHz": 25.8, "highest_NQR_line_MHz": 4.19}, "Mg": {"Vzz_1e21_V_per_m2": 0.41, "asymmetry": 0.58, "isotope": "25Mg", "quadrupole_coupling_size_MHz": 1.96, "highest_NQR_line_MHz": 0.555}, "Se1": {"Vzz_1e21_V_per_m2": 14.7, "asymmetry": 0.07}, "Se2": {"Vzz_1e21_V_per_m2": -11.8, "asymmetry": 0.28}, "Se3": {"Vzz_1e21_V_per_m2": -4.17, "asymmetry": 0.32}}}, "ground_state": {"method": "r²SCAN+rVV10", "program": "dft", "energy_above_hull_meV_per_atom": 24, "magnetic_order": "none"}, "notes_on_the_results": {"notes": ["By Löwdin's projections, Bi's p orbital along the axis of Vzz holds 0.75 electrons, and the two across it 0.76 each on average. These counts move charge from anions to cations, so they compare only between sites with like neighbours, and to about 0.03 electron. In our tests an imbalance of under 0.2 electron followed the gradient poorly.", "The remaining notes are on the crystal's structure and ground state.", "The crystal's relaxation moved far from the starting structure."]}, "run_times": {"this_property": ["r²SCAN+rVV10 single point with electric field gradients (12 atoms, 144 k-points, 800 eV cutoff): 34 s on 16 vCPUs (Intel Xeon).", "r²SCAN+rVV10 single point (12 atoms, 144 k-points): 23 s on 16 vCPUs (Intel Xeon).", "Together these used 15 vCPU-minutes."]}}